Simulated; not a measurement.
{"formula": "IrSb3S6", "space_group": "P2_1/m", "property": "phonon spectrum", "method": {"name": "harmonic phonons by finite displacements in r²SCAN+rVV10", "program": "The DFT code for the forces and phonopy 4.13 for the interpolation, with our own scripts for the force constants and sums", "known_error": "In our tests of r²SCAN on insulators without moments, the highest optical frequency at Γ, without any longitudinal shift, was typically 1.3% from the measured one (91 crystals) and the entropy at 298 K 1.2% (62), with nine in ten within about 6 and 4%, but one soft polar mode was 30% too low."}, "notes": ["The force constants are from frozen waves at 8 distinct wavevectors, on a superlattice that is at least 7 Å across.", "The LO–TO splitting is from Born charges and ε∞ found by perturbation theory with r²SCAN.", "The sums over the modes are given whether or not the crystal survives to each temperature, and leave out anharmonicity and thermal expansion.", "An instability between the calculated wavevectors could be missed, as could a weak one to a uniform strain.", "The Debye temperature is that of a Debye spectrum with the same mean frequency, and can lie far from the usual one, which rests on the sound waves.", "The dispersion's lines are in the reciprocal axes of the conventional cell, and run from Γ up to the wave that doubles the primitive cell. A point with * is interpolated, which is least sure for the lowest branches, and can make a real mode imaginary. At ζ = 0 the longitudinal modes have their shift for that direction. On a superlattice under 10 Å across, a low mode with * can be off by half or more, as one was in our test of HfVGe. Here the interpolation may well make the lowest modes too soft.", "Wavevectors q are in the reciprocal axes of the conventional cell.", "The values leave out spin–orbit coupling.", "The remaining notes are on the crystal's structure and ground state.", "Without spin–orbit coupling, a narrow gap in r²SCAN+rVV10 of a compound of Sb, Te, Hg or Tl can be too wide as well as too narrow."], "caution": "Some of these results are doubtful; see the notes after them.", "structure": {"cell": {"a": 8.81, "b": 3.704, "c": 13.868, "beta": 92.99}, "sites": [["Ir", "2e", 0.1659, 0.25, 0.0427], ["Sb", "2e", 0.3196, 0.25, 0.5308], ["Sb", "2e", 0.4943, 0.25, 0.8523], ["Sb", "2e", 0.9654, 0.25, 0.2831], ["S", "2e", 0.3201, 0.25, 0.1878], ["S", "2e", 0.5873, 0.25, 0.5921], ["S", "2e", 0.6763, 0.25, 0.0049], ["S", "2e", 0.692, 0.25, 0.3196], ["S", "2e", 0.9578, 0.25, 0.6038], ["S", "2e", 0.9874, 0.25, 0.9098]], "relaxed_in": "r²SCAN+rVV10", "starting_structure": "a calculated one from the Alexandria database"}, "values": {"has_imaginary_modes": false, "highest_frequency_cm-1": 364, "optical_frequencies_at_gamma_cm-1": [22, 33, 42, 46, 46, 49, 50, 56, 60, 61, 68, 70, 79, 79, 86, 102, 104, 124, 125, 138, 150, 154, 155, 160, 176, 195, 209, 211, 222, 229, 231, 238, 244, 248, 257, 259, 261, 263, 267, 275, 277, 278, 294, 297, 301, 309, 315, 317, 317, 323, 328, 332, 336, 338, 342, 358, 363], "frequencies_at_zone_boundary_cm-1": {"q = (0, 0, 1/2)": [17, 18, 23, 25, 27, 34, 46, 47, 48, 50, 56, 60, 62, 69, 72, 80, 85, 88, 96, 109, 123, 125, 138, 151, 154, 157, 160, 176, 209, 211, 213, 221, 229, 231, 238, 243, 257, 257, 259, 261, 263, 266, 276, 277, 279, 294, 296, 302, 309, 315, 316, 318, 328, 329, 332, 337, 338, 342, 358, 363], "q = (1/2, 0, 0)": [22, 28, 28, 29, 32, 35, 49, 50, 52, 53, 55, 61, 63, 71, 76, 83, 83, 89, 100, 105, 112, 126, 132, 152, 152, 154, 160, 181, 199, 206, 209, 228, 230, 232, 242, 242, 250, 253, 259, 260, 265, 265, 276, 281, 281, 296, 303, 308, 308, 316, 316, 319, 323, 325, 329, 332, 342, 347, 357, 364], "q = (1/2, 0, 1/2)": [23, 28, 30, 31, 34, 41, 43, 47, 51, 55, 58, 61, 62, 69, 81, 83, 83, 86, 101, 104, 113, 125, 131, 151, 153, 155, 160, 181, 199, 206, 209, 227, 231, 234, 240, 245, 247, 253, 259, 261, 262, 266, 276, 280, 281, 297, 303, 308, 308, 315, 317, 319, 321, 325, 330, 331, 342, 347, 357, 364], "q = (1/2, 1/2, 0)": [39, 39, 62, 62, 67, 67, 82, 82, 91, 91, 93, 93, 107, 107, 110, 110, 116, 116, 128, 128, 150, 150, 152, 152, 176, 176, 182, 182, 187, 187, 234, 234, 238, 238, 251, 251, 257, 257, 258, 258, 264, 264, 276, 276, 278, 278, 281, 281, 304, 304, 307, 307, 318, 318, 323, 323, 335, 335, 361, 361], "q = (1/2, 1/2, 1/2)": [39, 39, 61, 61, 67, 67, 83, 83, 90, 90, 93, 93, 106, 106, 110, 110, 116, 116, 129, 129, 150, 150, 152, 152, 177, 177, 182, 182, 188, 188, 235, 235, 236, 236, 252, 252, 256, 256, 258, 258, 263, 263, 277, 277, 278, 278, 279, 279, 304, 304, 307, 307, 318, 318, 323, 323, 335, 335, 361, 361], "q = (0, 1/2, 0)": [39, 39, 60, 60, 68, 68, 81, 81, 88, 88, 95, 95, 108, 108, 110, 110, 115, 115, 127, 127, 151, 151, 158, 158, 171, 171, 178, 178, 187, 187, 233, 233, 235, 235, 251, 251, 254, 254, 257, 257, 266, 266, 275, 275, 281, 281, 284, 284, 304, 304, 306, 306, 314, 314, 324, 324, 335, 335, 361, 361], "q = (0, 1/2, 1/2)": [39, 39, 60, 60, 67, 67, 81, 81, 87, 87, 94, 94, 107, 107, 111, 111, 115, 115, 127, 127, 151, 151, 157, 157, 172, 172, 177, 177, 187, 187, 233, 233, 235, 235, 251, 251, 253, 253, 259, 259, 266, 266, 275, 275, 279, 279, 285, 285, 303, 303, 306, 306, 314, 314, 324, 324, 335, 335, 361, 361]}, "dispersion_cm-1": {"(ζ, 0, 0)": {"ζ = 0": [0, 0, 0, 22, 33, 41, 46, 46, 50, 50, 56, 60, 61, 68, 71, 79, 79, 86, 102, 105, 124, 125, 140, 150, 155, 158, 160, 176, 200, 209, 211, 222, 229, 231, 241, 244, 254, 257, 261, 261, 263, 267, 275, 277, 281, 294, 301, 305, 309, 315, 317, 319, 324, 328, 332, 336, 340, 342, 358, 363], "ζ = 1/4*": [13, 17, 25, 28, 32, 37, 46, 48, 50, 54, 56, 59, 60, 69, 74, 79, 81, 94, 98, 105, 117, 126, 134, 151, 155, 156, 160, 177, 200, 208, 209, 225, 229, 231, 241, 243, 253, 254, 260, 261, 261, 268, 276, 278, 280, 297, 302, 306, 308, 315, 317, 319, 324, 327, 330, 333, 341, 345, 357, 364], "ζ = 1/2": [22, 28, 28, 29, 32, 35, 49, 50, 52, 53, 55, 61, 63, 71, 76, 83, 83, 89, 100, 105, 112, 126, 132, 152, 152, 154, 160, 181, 199, 206, 209, 228, 230, 232, 242, 242, 250, 253, 259, 260, 265, 265, 276, 281, 281, 296, 303, 308, 308, 316, 316, 319, 323, 325, 329, 332, 342, 347, 357, 364]}, "(0, ζ, 0)": {"ζ = 0": [0, 0, 0, 22, 35, 41, 46, 46, 49, 54, 56, 60, 61, 68, 70, 79, 84, 86, 102, 104, 124, 138, 150, 154, 155, 155, 160, 176, 195, 209, 211, 226, 229, 238, 244, 248, 257, 259, 261, 263, 267, 271, 276, 277, 278, 294, 297, 301, 310, 315, 317, 317, 323, 328, 332, 336, 338, 342, 358, 363], "ζ = 1/4*": [27, 32, 35, 44, 56, 58, 60, 60, 73, 80, 85, 86, 101, 104, 107, 108, 109, 115, 120, 126, 131, 132, 146, 151, 161, 174, 185, 188, 193, 194, 212, 228, 237, 243, 246, 250, 254, 257, 261, 262, 268, 272, 278, 284, 286, 287, 289, 299, 306, 306, 307, 310, 312, 315, 321, 325, 331, 338, 356, 356], "ζ = 1/2": [39, 39, 60, 60, 68, 68, 81, 81, 88, 88, 95, 95, 108, 108, 110, 110, 115, 115, 127, 127, 151, 151, 158, 158, 171, 171, 178, 178, 187, 187, 233, 233, 235, 235, 251, 251, 254, 254, 257, 257, 266, 266, 275, 275, 281, 281, 284, 284, 304, 304, 306, 306, 314, 314, 324, 324, 335, 335, 361, 361]}, "(0, 0, ζ)": {"ζ = 0": [0, 0, 0, 25, 33, 42, 46, 46, 50, 51, 56, 60, 61, 68, 79, 79, 80, 86, 102, 104, 124, 125, 140, 150, 155, 155, 160, 176, 209, 211, 214, 222, 229, 231, 238, 244, 257, 257, 260, 261, 263, 267, 275, 277, 278, 294, 299, 301, 309, 315, 317, 317, 327, 328, 335, 336, 339, 342, 358, 363], "ζ = 1/4*": [10, 13, 16, 23, 31, 41, 44, 47, 50, 50, 56, 60, 62, 68, 75, 79, 84, 87, 98, 107, 124, 125, 139, 151, 154, 156, 160, 176, 209, 211, 213, 221, 229, 231, 238, 244, 257, 257, 259, 261, 263, 267, 275, 277, 278, 294, 297, 302, 309, 315, 316, 318, 328, 328, 333, 337, 339, 342, 358, 363], "ζ = 1/2": [17, 18, 23, 25, 27, 34, 46, 47, 48, 50, 56, 60, 62, 69, 72, 80, 85, 88, 96, 109, 123, 125, 138, 151, 154, 157, 160, 176, 209, 211, 213, 221, 229, 231, 238, 243, 257, 257, 259, 261, 263, 266, 276, 277, 279, 294, 296, 302, 309, 315, 316, 318, 328, 329, 332, 337, 338, 342, 358, 363]}}, "density_of_states": {"bin_width_cm-1": 20, "percent_of_modes": [1, 4, 5, 7, 6, 7, 4, 6, 4, 4, 2, 5, 9, 8, 6, 10, 6, 3, 1]}, "mean_frequency_cm-1": 196, "mean_frequency_by_element_cm-1": {"Ir": 146, "Sb": 108, "S": 249}, "debye_temperature_of_the_mean_frequency_K": 377, "widest_gap_cm-1": 8, "branch_groups": [{"branches": 58, "range_cm-1": [0, 347], "kinetic_energy_percent": {"S": 59, "Sb": 31, "Ir": 10}}, {"branches": 2, "range_cm-1": [355, 364], "kinetic_energy_percent": {"S": 97}}], "zero_point_energy_meV_per_atom": 36.5, "vibrational_free_energy_meV_per_atom": {"50 K": 36, "100 K": 32, "200 K": 13, "298 K": -15, "600 K": -145, "1000 K": -375}, "vibrational_entropy_J_per_K_mol_atoms": {"50 K": 4.5, "100 K": 11.4, "200 K": 23.5, "298 K": 32.2, "600 K": 48.8, "1000 K": 61.4}, "isochoric_heat_capacity_J_per_K_mol_atoms": {"50 K": 6.8, "100 K": 13.7, "200 K": 20.6, "298 K": 22.8, "600 K": 24.4, "1000 K": 24.7}, "isochoric_specific_heat_at_298_K_J_per_g_K": 0.304, "mean_on_site_force_constant_N_per_m": {"Ir": 303, "Sb": 123, "S": 129}, "rms_displacement_along_one_axis_at_298_K_Å": null, "rms_displacement_along_one_axis_at_0_K_Å": null, "rms_displacement_by_axis_at_298_K_Å": null}, "ground_state": {"method": "r²SCAN+rVV10", "program": "dft", "energy_above_hull_meV_per_atom": 60, "magnetic_order": "none"}, "notes_on_the_results": {"notes": ["No mode is imaginary at the wavevectors that were calculated. Between them the interpolation dips to 5i cm⁻¹ in a few modes, which is probably its own error.", "The optical frequencies at Γ are without the shift of the longitudinal modes, which takes none above the highest.", "The zone's boundary is listed only where a wave doubles the cell. The softest mode there has 46% of its kinetic energy on Ir, 31% on Sb and 23% on S, and moves the atoms mostly along a.", "The displacements are unsettled and may be far off, and the sums at 50 to 200 K are less sure than the rest, since they rest on the longest waves, which the interpolation makes too soft."]}, "run_times": {"this_property": ["r²SCAN+rVV10 single point, 161 runs: from 17 s (20 atoms, 128 k-points) to 2.6 min (40 atoms, 64 k-points) on 16 vCPUs, summing to 3.0 h.", "r²SCAN DFPT permittivity and Born charges with their ground state (20 atoms, 56 k-points, further k-points of its own for the field's response): 2.6 min on 16 vCPUs (Intel Xeon).", "phonopy, phonon spectrum and thermal properties from given force constants (20 atoms): 4 s on 4 vCPUs (AMD EPYC).", "phonopy, phonon density of states from given force constants (20 atoms): 2 s on 4 vCPUs (AMD EPYC).", "phonopy, phonon dispersion from given force constants (20 atoms): 1 s on 4 vCPUs (AMD EPYC).", "Together these used 49 vCPU-hours."]}}